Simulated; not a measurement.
{"title": "Diffusion of Sc through Ni₂Al₃, by Ni vacancies", "series": ["Guests in Ni₂Al₃, on the Ni site", "Sc in intermetallic compounds, on a host atom's site"], "method": "Plane-wave PAW DFT in our DFT code, in a neutral periodic cell of the ideal crystal, of fixed size, at 0 K, with no zero-point energy or spin–orbit coupling. The learned potential PET-MAD-S 1.6 proposed starting structures, and gives none of the values. r²SCAN relaxed them with quicker settings: a 2×2×2 k-mesh, a smearing of 0.2 eV, coarser grids, larger cores for a host's late metals, and plane waves that fade out around 390 eV. r²SCAN's energies are single points at those structures, on a 6×6×6 mesh (interpolated from a coarser one) with that cutoff at 510 eV and a search for lower electronic and magnetic states, and are extrapolated from a smearing of 0.1 eV to none. PBEsol, RPBE and optB86b-vdW gave single points on the coarse mesh, with spin only where r²SCAN has moments and with those structures stretched to each one's own lattice, and take r²SCAN's correction for the mesh.", "search": "The potential found 56 forms and tried 161 paths between them. r²SCAN then made 39 relaxations, screened the saddles that could matter by single points, and made 25 climbing-image elastic bands, from bent starts. No saddle's vibrations were calculated. The search allows one vacancy, within 5.8 Å of the guest, and at most one host atom on a wrong site, so it leaves out clusters of vacancies. This is diffusion through the perfect lattice, while in a real film grain boundaries are often much faster.", "definitions": "The migration barrier is the highest saddle of the lowest path found on which the guest can travel without end, over the defect's lowest form. The pair has to travel as a whole, so the vacancy must also get round the guest, or leave it and come back. A binding energy is positive where the two attract. The activation energies are the highest saddle over the lone guest on its site, with and without the cost of making the vacancy, and hold at low temperature while few guests are paired. But where a vacancy costs less than the binding energy, most guests on these sites are paired in equilibrium, so the one with equilibrium vacancies counts from the pair, and equals the migration barrier. Clusters aren't allowed for. A guest that prefers another sort of site has to pay that difference too. A removed host atom goes to a reservoir at either of two limits. Each is where the host meets that pure element (face-centred cubic Ni; face-centred cubic Al) or, if that comes first, where the other element's vacancies cost nothing. Each method has its own limits, which are named as in r²SCAN. These are outer bounds, which ignore antisites, the host's other compounds and any that the guest would form. A relaxation volume is by how much the defect would swell the crystal at a fixed shape (which the bulk modulus also assumes), and directions are on the conventional cell's three axes.", "known_errors": "Against measurements, the main method's activation energies with equilibrium vacancies, taken at a pure element's chemical potential or midway between the two and not at these records' narrower limits, were 51% off on average (2.25 eV, and at worst 101% too high, for Mo in MoSi₂) for 10 cases in TiC, ZrC, NbC, NiAl, MoSi₂, TiSi₂, CoSi₂ and TiN, and 9 were too high. That misses our mark for the values. The other functionals erred alike. The cell's size and the search's limits explain a part. The rest, which wasn't tested, is probably that real samples are off stoichiometry, and diffuse by clusters of defects or along boundaries. So diffusion in a real film may be many decades faster. The barrier wasn't checked apart from the other terms. In tests, a final mesh 1.6 times as dense moved 9 barriers by 0.01 eV on average (0.4% of their size, and 0.03 eV at most), and 21 vacancies' formation energies by 0.03 eV on average (1.4% of their size, and 0.13 eV at most). Cells of twice the size moved 14 barriers by 0.09 eV on average (3.0% of their size, and 0.39 eV at most), and 12 vacancies' formation energies by 0.07 eV on average (2.3% of their size, and 0.29 eV at most). VASP in our DFT code's place moved 7 barriers by 0.01 eV on average (0.3% of their size, and 0.02 eV at most), and 4 vacancies' formation energies by 0.01 eV on average (0.3% of their size, and 0.02 eV at most). The search can miss a lower path or form. Of 53 routes that a test searched again, twice as hard and with other potentials, 4 ended with a saddle or a resting form over 0.1 eV lower, and 2 with one that much higher, by up to 23% of the barrier. Binding energies are less sure in proportion. The denser mesh moved 7 of them by 0.03 eV on average (9% of their size, and 0.06 eV at most), and the larger cells moved 10 by 0.04 eV (10%, and 0.14 eV at most).", "doubts": ["Some of these results are doubtful; see the notes after them."], "host": {"name": "Ni₂Al₃", "structure": "Ni₂Al₃ type", "space_group": "P-3m1 (164)", "r²SCAN lattice constants, Å": [4.005, 4.005, 4.869], "r²SCAN bulk modulus, GPa": 145, "supercell": "90 sites, at least 11.96 Å from their images", "formation energy, eV per atom": {"r²SCAN": -0.64, "PBEsol": -0.62, "RPBE": -0.6, "optB86b-vdW": -0.62}, "r²SCAN mean Bader charges, e": {"Ni": -2.75, "Al": 1.83}, "r²SCAN chemical potentials, in eV from the pure elements'": {"Ni-rich": {"Ni": 0.0, "Al": -1.06}, "Al-rich": {"Ni": -1.6, "Al": 0.0}}}, "values": {"migration barrier, eV": {"r²SCAN": 2.56, "PBEsol": 2.35, "RPBE": 2.24, "optB86b-vdW": 2.29}, "vacancy's formation energy, eV": {"against pure Ni": {"r²SCAN": 2.1, "PBEsol": 2.05, "RPBE": 1.93, "optB86b-vdW": 1.96}, "Ni-rich": {"r²SCAN": 2.1, "PBEsol": 2.05, "RPBE": 1.93, "optB86b-vdW": 1.96}, "Al-rich": {"r²SCAN": 0.5, "PBEsol": 0.5, "RPBE": 0.44, "optB86b-vdW": 0.42}}, "activation energy with equilibrium vacancies, eV": {"Ni-rich": {"PBEsol": 2.92, "RPBE": 2.74, "optB86b-vdW": 2.81}, "Al-rich": {"r²SCAN": 2.56, "PBEsol": 2.35, "RPBE": 2.24, "optB86b-vdW": 2.29}}, "r²SCAN binding energy of a pair 4.15 Å apart, partly with the quicker settings, eV": 0.41, "the path's highest hop that moves the guest": {"in which": "the guest moves 2.06 Å", "its top over the lowest pair, eV": {"PBEsol": 1.55, "RPBE": 1.46, "optB86b-vdW": 1.53}}, "directions": "That barrier is for travel within the (0 0 1) plane or any equivalent. A vacancy that goes further than 5.8 Å from the guest wasn't tried, and might open more directions at that barrier.", "migration barrier in all three dimensions (an upper bound), eV": {"r²SCAN": 2.81, "PBEsol": 2.48, "RPBE": 2.36, "optB86b-vdW": 2.39}}, "rates": {"about": "Each is log₁₀ of a rate in s⁻¹, as ν exp(−E/kT) with that functional's energy. ν is 5.1 THz, the frequency in a sine-shaped well of the limiting hop's r²SCAN height, length and mass. That leaves out the entropy and the number of equivalent hops, which can add two or more decades, and an error of 0.1 eV is 0.75 decades at 400 °C.", "one pair's passages over the highest saddle": {"100 °C": {"r²SCAN": -21.8, "PBEsol": -19.1, "RPBE": -17.5, "optB86b-vdW": -18.3}, "400 °C": {"r²SCAN": -6.4, "PBEsol": -4.9, "RPBE": -4.1, "optB86b-vdW": -4.5}, "800 °C": {"r²SCAN": 0.7, "PBEsol": 1.7, "RPBE": 2.2, "optB86b-vdW": 1.9}}}, "the lowest form, in r²SCAN": {"form": "The guest is on a site of Al, 0.66 Å from its centre. Empty or shared site: Ni (1.9 Å from the guest). An atom of Al (2.9 Å from the guest) stands on a site of Ni.", "guest's nearest atoms' distances, Å": {"Ni": [2.5, 2.5, 2.6, 2.6], "Al": [2.74, 2.74, 2.86, 2.87, 3.15, 3.19]}, "guest's moment, μB": 0.0, "relaxation volume, Å³": 11.6, "atoms around the guest (x y z from it, Å)": "Ni 1.64 1.47 -1.17; Ni -0.45 -2.16 -1.17; Ni -0.44 2.55 0.23; Ni -2.43 -0.90 0.23; Al 1.72 1.65 1.34; Al -0.57 -2.32 1.34; Al 1.62 -0.93 -2.16; Al -2.31 1.33 -1.08; Al -2.44 1.41 1.40; Al 1.53 -0.88 2.65; Al -0.27 2.63 -2.20; Al -2.41 -1.08 -2.20"}, "the highest saddle, in r²SCAN": {"on a hop in which": "an atom of Ni moves 2.68 Å", "that atom's nearest atoms' distances, Å": {"Al": [2.2, 2.21, 2.24, 2.31]}, "guest's nearest atoms' distances, Å": {"Ni": [2.7, 2.7, 2.82, 2.94], "Al": [2.85, 2.85, 2.85, 2.89, 3.11, 3.36, 3.36, 3.37]}, "guest's moment, μB": 0.0, "relaxation volume, Å³": 17.1, "atoms around the guest (x y z from it, Å)": "Ni 0.09 -2.28 -1.45; Ni -1.93 1.21 -1.45; Ni 0.14 0.08 -2.82; Al 2.07 1.20 -1.54; Al -2.28 1.44 0.91; Al 0.10 -2.69 0.91; Al 2.35 1.36 1.00; Ni 1.01 0.58 2.70; Al -1.90 -1.10 -2.20; Al 2.08 -1.25 -2.33; Al -0.04 2.43 -2.33; Al -1.87 -1.08 2.58"}, "path": {"about": "Energies here are r²SCAN's with the quicker settings, over form A, which is the lowest with the final ones. These hops can be repeated without end, and each round advances the guest by 2.0 Å along [1 1 0] on average.", "forms": {"A": {"energy, eV": 0.0, "form": "The guest is on a site of Al, 0.66 Å from its centre. Empty or shared site: Ni (1.9 Å from the guest). An atom of Al (2.9 Å from the guest) stands on a site of Ni."}, "B": {"energy, eV": 0.03, "form": "The guest is on a site of Al, 0.64 Å from its centre. Empty or shared site: Ni (1.8 Å from the guest). An atom of Al (2.8 Å from the guest) stands on a site of Ni."}, "C": {"energy, eV": 0.37, "form": "The guest lies off the sites, 2.33 Å from the nearest. Empty sites: Ni (3.0 Å from the guest), Ni (3.8 Å from the guest)."}, "D": {"energy, eV": 1.46, "form": "The guest lies off the sites, 2.03 Å from the nearest. Empty or shared sites: Al (2.0 Å from the guest), Ni (4.0 Å from the guest). An atom of Al (2.7 Å from the guest) stands on a site of Ni."}, "E": {"energy, eV": 0.5, "form": "The guest is on a site of Al, 0.16 Å from its centre. Empty or shared site: Ni (4.5 Å from the guest). An atom of Al (2.7 Å from the guest) stands on a site of Ni."}, "F": {"energy, eV": 0.3, "form": "The guest is on a site of Al, 0.48 Å from its centre. Empty or shared site: Ni (2.0 Å from the guest). An atom of Al (2.9 Å from the guest) stands on a site of Ni."}, "G": {"energy, eV": 0.38, "form": "The guest lies off the sites, 2.38 Å from the nearest. Empty sites: Ni (2.9 Å from the guest), Ni (4.9 Å from the guest)."}, "H": {"energy, eV": 1.28, "form": "The guest is on a site of Ni, 0.56 Å from its centre. Empty site: Ni (4.2 Å from the guest)."}, "I": {"energy, eV": 0.72, "form": "The guest lies off the sites, 0.72 Å from the nearest. Empty or shared sites: Al (0.7 Å from the guest), Ni (1.9 Å from the guest), Ni (4.1 Å from the guest). An atom of Al (2.9 Å from the guest) lies off the sites, 2.53 Å from an atom of Al."}, "J": {"energy, eV": 0.52, "form": "The guest lies off the sites, 2.4 Å from the nearest. Empty sites: Ni (2.9 Å from the guest), Ni (2.9 Å from the guest)."}}, "hops": [{"from": "B", "to": "C", "in which": "the guest moves 2.34 Å and an atom of Al moves 2.01 Å", "top, eV": 0.86}, {"from": "C", "to": "D", "in which": "an atom of Al moves 2.61 Å", "top, eV": 2.01}, {"from": "D", "to": "E", "in which": "the guest moves 2.06 Å", "top, eV": 1.73}, {"from": "E", "to": "F", "in which": "an atom of Ni moves 2.68 Å", "top, eV": 2.59}, {"from": "F", "to": "G", "in which": "an atom of Al moves 2.17 Å and the guest moves 2.12 Å", "top, eV": 1.28}, {"from": "G", "to": "H", "in which": "the guest moves 2.34 Å", "top, eV": 1.39}, {"from": "H", "to": "I", "in which": "the guest moves 2.23 Å and an atom of Al moves 2.1 Å", "top, eV": 1.43}, {"from": "I", "to": "J", "in which": "an atom of Al moves 1.83 Å and the guest moves 1.83 Å", "top, eV": 0.9}, {"from": "J", "to": "I", "in which": "an atom of Al moves 1.83 Å and the guest moves 1.83 Å", "top, eV": 0.9}, {"from": "I", "to": "H", "in which": "the guest moves 2.23 Å and an atom of Al moves 2.1 Å", "top, eV": 1.43}, {"from": "H", "to": "G", "in which": "the guest moves 2.34 Å", "top, eV": 1.39}, {"from": "G", "to": "F", "in which": "an atom of Al moves 2.17 Å and the guest moves 2.12 Å", "top, eV": 1.28}, {"from": "F", "to": "E", "in which": "an atom of Ni moves 2.68 Å", "top, eV": 2.59}, {"from": "E", "to": "D", "in which": "the guest moves 2.06 Å", "top, eV": 1.73}, {"from": "D", "to": "C", "in which": "an atom of Al moves 2.61 Å", "top, eV": 2.01}, {"from": "C", "to": "B", "in which": "the guest moves 2.34 Å and an atom of Al moves 2.01 Å", "top, eV": 0.86}]}, "notes_on_the_results": {"doubts": ["In r²SCAN the guest and a vacancy on the Ni sites still attract by 0.41 eV when 4.15 Å apart. If that comes from the cell's size, that site's solution, binding and activation energies are off by up to as much.", "A host atom's hop limits the path, and atoms can take wrong sites well under its top. Cycles with two host atoms on wrong sites weren't tried, so the barrier is an upper bound.", "The host's atoms are arranged otherwise in the lowest pair than round the lone vacancy. The other methods take r²SCAN's choice for each, which may itself make their binding energies differ."]}, "run_times": ["r²SCAN relaxation of the perfect supercell, in our DFT code (90 atoms): 26 s on 16 vCPUs (AMD EPYC).", "r²SCAN single points at the full cutoff, on the fine mesh with a search for lower electronic states, and on the coarse mesh, in our DFT code, 10 runs (89 to 90 atoms): 25 to 32 s each on one H100.", "single points in PBEsol, RPBE, optB86b-vdW, in our DFT code, 4 runs (89 to 90 atoms): 9 to 33 s each on one H100.", "relaxations of a reference crystal or molecule in each functional, in our DFT code, 8 runs (1 to 5 atoms): 6 to 34 s each on 8 vCPUs (AMD EPYC, Intel Xeon).", "a search for forms and paths with the learned potential PET-MAD-S 1.6, which only proposes structures (89 atoms): 1,780 s on 8 vCPUs (AMD EPYC).", "a stretch of the search for the lowest path, which is many r²SCAN relaxations and elastic bands, in our DFT code (89 atoms): 297 s on one H100.", "a search for single sites' forms with the learned potential PET-MAD-S 1.6, which only proposes structures, 2 runs (89 to 90 atoms): 87 to 301 s each on 4 vCPUs (AMD EPYC).", "r²SCAN relaxations of one site, in our DFT code, 2 runs (89 to 90 atoms): 39 to 50 s each on 8 vCPUs (AMD EPYC, AMD EPYC 9755)."]}